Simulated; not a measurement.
{"formula": "C12H14N2O10U", "space_group": "P-1", "property": "refractive index and optical absorption", "method": {"name": "r²SCAN+rVV10 by independent particles, moved to HSE06's gap, without excitons, local fields, phonons or spin–orbit coupling", "program": "dft", "known_error": "In our tests on 54 crystals with direct gaps over 1.2 eV, it missed the refractive index measured below the gap by 3% on average, while Abbe numbers were about a quarter too high, and absorption near the edge was often only half the measured."}, "notes": ["The onsets share the error of HSE06's gap.", "Coordinates of k are in the reciprocal axes of the conventional cell.", "The remaining notes are on the crystal's structure and ground state.", "The gap in r²SCAN+rVV10 is typically 20 to 30% too narrow, by our tests.", "With spin–orbit coupling a gap in r²SCAN+rVV10 is usually too narrow, so it needn't be nearer the real one than the gap without."], "caution": "Some of these results are doubtful; see the notes after them.", "values": {"refractive_index_at_long_wavelengths": 1.7, "electronic_permittivity": 2.89, "refractive_index_at_589_nm": 1.74, "refractive_index_at_589_nm_by_polarisation": {"at 38° from b": 1.65, "at 36° from c": 1.74, "at 34° from a": 1.83}, "birefringence_at_long_wavelengths": 0.176, "birefringence_at_589_nm": 0.18, "abbe_number": 26, "onset_of_direct_absorption_at_1_per_μm_eV": 3.8, "onset_above_band_gap_eV": 0.02, "onset_of_direct_absorption_at_10_per_μm_eV": 4.44, "direct_absorption_at_589_nm_per_μm": 0, "efficiency_of_an_ideal_solar_cell_0.5_μm_thick_by_direct_absorption_percent": 0.2}, "structure": {"cell": {"a": 9.098, "b": 9.637, "c": 10.411, "alpha": 83.76, "beta": 64.99, "gamma": 85.32}, "sites": [["N", "2i", 0.0656, 0.2872, 0.4607], ["N", "2i", 0.3511, 0.4429, 0.1979], ["H", "2i", -0.0033, 0.0365, 0.2282], ["H", "2i", 0.0482, 0.4519, 0.7277], ["H", "2i", 0.097, 0.6319, 0.9973], ["H", "2i", 0.1091, 0.3772, 0.585], ["H", "2i", 0.0648, 0.4062, 0.0995], ["H", "2i", 0.1033, 0.2214, 0.9118], ["H", "2i", 0.1393, 0.7678, 0.8898], ["H", "2i", 0.1729, 0.7401, 0.3973], ["H", "2i", 0.18, 0.2777, 0.7471], ["H", "2i", 0.23, 0.8976, 0.5438], ["H", "2i", 0.2027, 0.4681, 0.1339], ["H", "2i", 0.3368, 0.4049, 0.7893], ["H", "2i", 0.366, 0.6052, 0.6079], ["H", "2i", 0.4792, 0.6163, 0.0873], ["U", "2i", 0.4213, 0.0409, 0.7803], ["C", "2i", 0.0146, 0.1075, 0.2938], ["C", "2i", 0.0791, 0.7681, 0.4987], ["C", "2i", 0.1109, 0.8563, 0.5799], ["C", "2i", 0.1668, 0.1622, 0.2514], ["C", "2i", 0.1857, 0.2545, 0.3376], ["C", "2i", 0.3058, 0.1179, 0.1211], ["C", "2i", 0.3341, 0.336, 0.2954], ["C", "2i", 0.4235, 0.1839, 0.4609], ["C", "2i", 0.4278, 0.481, 0.764], ["C", "2i", 0.436, 0.3129, 0.3655], ["C", "2i", 0.4451, 0.5918, 0.6627], ["C", "2i", 0.4693, 0.5314, 0.1676], ["O", "2i", 0.0525, 0.7059, 0.9489], ["O", "2i", 0.1066, 0.4917, 0.1119], ["O", "2i", 0.144, 0.4086, 0.6546], ["O", "2i", 0.1937, 0.2051, 0.819], ["O", "2i", 0.2744, 0.0769, 0.0252], ["O", "2i", 0.2839, 0.9115, 0.7924], ["O", "2i", 0.397, 0.0716, 0.4213], ["O", "2i", 0.4421, 0.1916, 0.572], ["O", "2i", 0.4322, 0.8432, 0.2288], ["O", "2i", 0.4477, 0.1222, 0.1147]], "relaxed_in": "r²SCAN+rVV10", "starting_structure": "a measured one from the Crystallography Open Database"}, "ground_state": {"method": "r²SCAN+rVV10", "program": "dft", "energy_above_hull_meV_per_atom": 170, "magnetic_order": "none"}, "notes_on_the_results": {"notes": ["Every transition is moved up by 1.38 eV, which makes the least direct gap 3.79 eV, as in HSE06. That is also its band gap, to within 0.02 eV.", "The transition across r²SCAN+rVV10's least direct gap, at a point near k = (0.18, 0.46, −0.13), is weak: its Kane energy 2|p|²/m is 0.02 eV, as a mean over polarisations. That is summed over the 2 transitions within about 0.03 eV of the lowest. The first transition at that point whose mean Kane energy is 1 eV or more lies 2.01 eV higher.", "Some polarisation reaches 1 per μm at 3.79 eV, and at 4.78 eV all of them do, a spread of 0.98 eV. The first polarisation lies at 41° from c and the last at 45° from a, 70° apart.", "Up to 11 eV, the mean ε₂, smoothed by 0.1 eV, has peaks of 0.69 at 4.3 eV, 3.0 at 5.8 eV and 1.7 at 8.7 eV.", "Local fields would lower the index and the absorption most for light polarised perpendicular to its chains. With an empty 5f shell, the real absorption can begin far under HSE06's gap. UO₃'s begins about 1 eV under it (Wei et al., Chem. Sci. 16, 6744, 2025), and uranyl salts absorb from 2.5 eV (Skrodzki et al., Sci. Rep. 8, 11629, 2018), though our HSE06 gives UO₂F₂ a gap of 5.0 eV. If p, d or f levels of uranium form a band edge, spin–orbit coupling mixes them, which can brighten a weak or forbidden transition, though not one that parity forbids, and can shrink the spread between polarisations. r²SCAN+rVV10 misplaces the f levels of uranium, so the transitions from or to them are unreliable.", "Spin–orbit coupling, which is left out, narrows the least direct gap by 0.20 eV, and may move the onsets by as much.", "A uranyl group also absorbs light from about 2.5 eV (Skrodzki et al., 2018, Sci. Rep. 8, 11629), by an excitation within the group, which a band gap leaves out.", "The remaining notes are on the crystal's structure and ground state.", "Its volume ends 5% smaller than in the measured structure from which it began. The calculation leaves out thermal and zero-point expansion.", "The ground state's band edges weren't searched for again with spin–orbit coupling, so its gap with that may be too wide."]}, "run_times": {"this_property": ["HSE06 single point with band energies (78 atoms, 12 k-points, bands at 7 k-points): 9.6 min on 32 vCPUs (AMD EPYC).", "r²SCAN+rVV10 single point with independent-particle optics (78 atoms, 3×3×3 k-mesh, 364 bands, k·p interpolation between the k-points): 83 s on 16 vCPUs (AMD EPYC).", "r²SCAN+rVV10 single point with independent-particle optics (78 atoms, 3×3×3 k-mesh, 1 k-point for the optics, 126 empty bands): 85 s on 16 vCPUs (AMD EPYC).", "Together these used 5.9 vCPU-hours."]}}